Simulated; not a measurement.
{"formula": "C10H10Cu3N4O12", "space_group": "P2_1/c", "property": "Bader charges", "method": {"name": "r²SCAN+rVV10, with Bader's analysis of the density", "program": "our DFT code", "known_error": "In our tests on over 100 crystals, our DFT code's and VASP's mean charges of an element differed by 0.01 e in the median, and by about 0.3 e at most, in perchlorates, where our DFT code's match a calculation with all the electrons."}, "notes": ["Sites are numbered by element in the order of the structure's list, and are given only where an element's atoms differ by 0.05 e or more.", "A Bader charge is not an oxidation state: in a salt it's usually smaller, and in an alloy it also counts how the atoms share the space.", "Our own script averages the atoms' charges, and gives any maximum of the density on a bond between two like atoms of a non-metal or metalloid to those atoms.", "The remaining notes are on the crystal's structure and ground state.", "r²SCAN binds monovalent Cu in oxides too weakly against divalent Cu and the metal, by about 0.1 eV for each Cu atom in our test against measurement. So it makes Cu₂O unstable against CuO and Cu, though the real one is stable.", "Without a U, the gap in r²SCAN+rVV10 of a compound with moments on an open d shell can be several times too narrow.", "r²SCAN+rVV10 can choose the wrong magnetic order, or give one to a crystal that really has none."], "caution": "The crystal's structure or ground state is in some doubt; see the notes after the results.", "structure": {"cell": {"a": 11.614, "b": 9.601, "c": 6.673, "beta": 107.92}, "sites": [["Cu", "2a", 0, 0, 0], ["Cu", "4e", 0.3883, 0.0106, 0.168], ["C", "4e", 0.0337, 0.7261, 0.9005], ["C", "4e", 0.0933, 0.2375, 0.6063], ["C", "4e", 0.1875, 0.1426, 0.6445], ["C", "4e", 0.2867, 0.2257, 0.6522], ["C", "4e", 0.4171, 0.2008, 0.7112], ["O", "4e", 0.0782, 0.6147, 0.8662], ["O", "4e", 0.0918, 0.6567, 0.4378], ["O", "4e", 0.3128, 0.6224, 0.4396], ["O", "4e", 0.3215, 0.5969, 0.9092], ["O", "4e", 0.454, 0.0757, 0.7381], ["O", "4e", 0.4835, 0.1924, 0.2348], ["N", "4e", 0.1345, 0.132, 0.089], ["N", "4e", 0.2518, 0.1392, 0.117], ["H", "4e", 0.1845, 0.0321, 0.6692], ["H", "4e", 0.2284, 0.6422, 0.438], ["H", "4e", 0.2335, 0.5971, 0.8876], ["H", "4e", 0.3488, 0.7151, 0.4424], ["H", "4e", 0.3594, 0.558, 0.049]], "relaxed_in": "r²SCAN+rVV10", "starting_structure": "a measured one from the Crystallography Open Database"}, "values": {"mean_charges_e": {"Cu": 1.24, "C": 0.86, "O": -1.23, "N": -0.74, "H": 0.54}, "charges_of_unlike_sites_e": {"C1": 1.71, "C2": 0.43, "C3": 0.01, "C4": 0.43, "C5": 1.7, "H1": 0.15, "H2": 0.65, "H3": 0.64, "H4": 0.64, "H5": 0.63}, "mean_basin_volumes_Å3": {"Cu": 10.5, "C": 7.3, "O": 15.3, "N": 10.7, "H": 2.3}}, "ground_state": {"method": "r²SCAN+rVV10", "program": "our DFT code", "energy_above_hull_meV_per_atom": 156, "magnetic_order": "ferrimagnetic", "kind_of_order_is_decided_in_this_method": false}, "notes_on_the_results": {"notes": ["The remaining notes are on the crystal's structure and ground state.", "The magnetic order is undecided, since the lowest states are too close to rank with confidence."]}, "run_times": {"this_property": ["Our DFT code, r²SCAN+rVV10 single point with Bader charges (78 atoms, 72 k-points, spin-polarised): 2.6 min on 16 vCPUs (AMD EPYC)."]}}